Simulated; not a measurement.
{"formula": "Pd4InSi", "space_group": "Pnma", "property": "orbital make-up of the electronic states", "method": {"name": "r²SCAN, with Löwdin's projections of the states", "program": "our DFT code", "known_error": "In our tests on 61 crystals, our DFT code and VASP agreed within 0.05 eV on a centre and 1 point on a share nine times in ten, but another choice of orbitals often changes a share by 10 to 60% of itself, and typically moves a centre by 0.1 eV, or by 0.3 for an early metal's d and 0.7 for a metal's p."}, "notes": ["Our DFT code projects the states on free atoms' orbitals, made orthogonal by Löwdin's method, and our own script averages over energy, so counts and shares are approximate.", "A shell's centre is the mean energy of the middle 80% of its filled states, over all its element's atoms, and its marks are the means around their 10% and 90% points. Its count includes its share of the bonds, so a formally empty shell has one too.", "Energies are from the Fermi level, and states are counted down to −12 eV, or −17 for In 5s, In 5p and Si 3p. A shell may have gaps between its marks, so its centre is a mean and needn't be a level. Weight in a distant band can pull a mark far out, and the centre too.", "Densities of states are of both spins, and are converged to about 5%, except beside narrow peaks and in dips. Those at the Fermi level are averaged over about 0.1 eV, so beside a steep edge they take in its tail.", "The rest of the states lies in shells that aren't named, such as most elements' outer s, or in no orbital, as between the atoms. Most metals' empty p shells aren't projected on, so their neighbours' counts and shares take in part of that weight.", "These states are calculated without spin–orbit coupling, which would split In 5p."], "structure": {"cell": {"a": 6.852, "b": 3.461, "c": 15.864}, "sites": [["Pd", "4c", 0.002, 0.25, 0.065], ["Pd", "4c", 0.0614, 0.25, 0.7969], ["Pd", "4c", 0.1261, 0.25, 0.355], ["Pd", "4c", 0.1351, 0.25, 0.5448], ["In", "4c", 0.2536, 0.25, 0.1907], ["Si", "4c", 0.2483, 0.25, 0.9448]], "relaxed_in": "r²SCAN", "starting_structure": "a calculated one from the Alexandria database"}, "values": {"filled_shells": {"Pd 4d": {"electrons_per_atom": 9.3, "centre_eV": -3.12, "lower_mark_eV": -5.2, "upper_mark_eV": -1.5}, "In 5s": {"electrons_per_atom": 1.1, "centre_eV": -6.07, "lower_mark_eV": -7.8, "upper_mark_eV": -1.5}, "In 5p": {"electrons_per_atom": 2.0, "centre_eV": -3.17, "lower_mark_eV": -6.2, "upper_mark_eV": -0.5}, "Si 3p": {"electrons_per_atom": 2.6, "centre_eV": -4.58, "lower_mark_eV": -6.4, "upper_mark_eV": -0.8}}, "states_at_the_fermi_level_per_eV_per_atom": 0.31, "mean_states_per_eV_per_atom_in_ranges_from_the_fermi_level": {"−1.5 to 0 eV": 0.53, "−0.3 to 0 eV": 0.36, "0 to 0.3 eV": 0.28, "0 to 1.5 eV": 0.19}, "shares_at_the_fermi_level_percent": {"Pd 4d": 41, "Si 3p": 19, "In 5p": 19, "In 5s": 5, "the rest": 17}, "states_at_the_fermi_level_per_eV_per_atom_of_its_element": {"Pd 4d": 0.19, "In 5s": 0.089, "In 5p": 0.35, "Si 3p": 0.36}}, "ground_state": {"method": "r²SCAN", "program": "our DFT code", "energy_above_hull_meV_per_atom": 13, "magnetic_order": "none"}, "notes_on_the_results": {"notes": ["Within 1.5 eV of the Fermi level the density of states, per eV and atom and averaged over about 0.1 eV, is highest (1.23) at the lower end of that range. Within 1.5 eV of the Fermi level it is lowest (0.13) at +1.10 eV."]}, "run_times": {"this_property": ["Our DFT code, r²SCAN single point with density of states (24 atoms, 150 k-points, 950-point k-mesh for the density of states): 2.7 min on 16 vCPUs (Intel Xeon)."]}}